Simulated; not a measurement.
{"formula": "Ca3AgC", "space_group": "P-1", "property": "Bader charges", "method": {"name": "r²SCAN, with Bader's analysis of the density", "program": "our DFT code", "known_error": "In our tests on over 100 crystals, our DFT code's and VASP's mean charges of an element differed by 0.01 e in the median, and by about 0.3 e at most, in perchlorates, where our DFT code's match a calculation with all the electrons."}, "notes": ["Sites are numbered by element in the order of the structure's list, and are given only where an element's atoms differ by 0.05 e or more.", "A Bader charge is not an oxidation state: in a salt it's usually smaller, and in an alloy it also counts how the atoms share the space.", "Our own script averages the atoms' charges, and gives any maximum of the density on a bond between two like atoms of a non-metal or metalloid to those atoms.", "Electrons between the atoms, as in an electride, count as an atom's unless the density has a maximum there."], "structure": {"cell": {"a": 4.116, "b": 8.017, "c": 8.746, "alpha": 81.6, "beta": 82.75, "gamma": 77.55}, "sites": [["Ca", "2i", 0.003, 0.2458, 0.4518], ["Ca", "2i", 0.3335, 0.9828, 0.8102], ["Ca", "2i", 0.4276, 0.5781, 0.183], ["Ag", "2i", 0.067, 0.308, 0.0727], ["C", "2i", 0.4014, 0.9462, 0.5106]], "relaxed_in": "r²SCAN", "starting_structure": "a calculated one from the Alexandria database"}, "values": {"mean_charges_e": {"Ca": 1.07, "Ag": -2.12, "C": -1.1}, "charges_of_unlike_sites_e": {"Ca1": 1.23, "Ca2": 1.27, "Ca3": 0.72}, "mean_basin_volumes_Å3": {"Ca": 22.9, "Ag": 50.2, "C": 19.9}}, "ground_state": {"method": "r²SCAN", "program": "our DFT code", "energy_above_hull_meV_per_atom": 102, "magnetic_order": "none"}, "run_times": {"this_property": ["Our DFT code, r²SCAN single point with Bader charges (10 atoms, 336 k-points): 26 s on 16 vCPUs (Intel Xeon)."]}}